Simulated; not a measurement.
{"formula": "LaMgSi", "space_group": "C2/m", "property": "optical response and colour of a metal", "method": {"name": "r²SCAN", "program": "dft", "known_error": "In our tests on 21 metals, its reflectance near 633 nm missed the measured one by 4 percentage points in the median, but by 19 to 28 in copper, TiN and AuAl₂, and in an earlier test by 38 in VN."}, "notes": ["The spectrum is that of independent particles, without local fields or spin–orbit coupling. The free electrons' damping isn't calculated, but taken as 0.1 eV. The transitions between bands are smeared by 0.1 eV, and their lifetimes, which would smooth peaks and dips, are left out.", "A reflectance is a flat surface's at normal incidence, and the colour is that of its mirror reflection in daylight. They and ε are means over polarisations. The film is free-standing and has that mean ε, and the sunlight is AM1.5G. The sphere is far smaller than the wavelength, and a value for a range is a mean over photon energy.", "r²SCAN misplaces the f levels of La, so the transitions from or to them are unreliable.", "The lowest plasmon is taken as the first energy at which ε₁ rises through zero with an ε₂ under 2, or under 5 if that zero is sharp. The strongest peak of energy loss can lie far higher. Over 8 eV ε₁ often grazes zero, so the plasmon can be many eV wide, and another zero could have counted. Its energy hasn't been tested against measurement."], "caution": "The crystal's structure or ground state is in some doubt; see the notes after the results.", "structure": {"cell": {"a": 11.237, "b": 4.394, "c": 7.509, "beta": 126.64}, "sites": [["La", "4i", 0.071, 0, 0.3246], ["Mg", "4i", 0.3136, 0, 0.9171], ["Si", "4i", 0.3571, 0, 0.3245]], "relaxed_in": "r²SCAN", "starting_structure": "a calculated one from the Alexandria database"}, "values": {"unscreened_plasma_energy_of_free_electrons_eV": 2.23, "least_unscreened_plasma_energy_over_polarisations_eV": 1.66, "polarisation_of_plasmon_and_onset": "in the direction in which the crystal conducts best", "lowest_plasmon_eV": 12.81, "interband_onset_eV": null, "reflectance_percent": {"450 nm": 51, "550 nm": 52, "633 nm": 53, "650 nm": 53}, "permittivity_at_633_nm": {"ε1": 3.7, "ε2": 20}, "interband_ε2": {"0.5 eV": 39, "0.75 eV": 30, "1 eV": 25, "1.25 eV": 24, "1.5 eV": 21, "2 eV": 20, "3 eV": 15, "5 eV": 8.5}, "colour_CIELAB": {"L*": 77, "a*": 1, "b*": 1, "C*": 1}, "sunlight_absorbed_by_an_opaque_piece_percent": 47, "daylight_through_a_10_nm_film_percent": 24, "width_of_hyperbolic_range_eV": 0.0, "absorption_of_a_small_sphere_in_water_um2_per_um3": {"400 to 700 nm": 14, "700 to 1350 nm": 4.6}, "mean_interband_ε2_from_800_to_2500_nm": 27}, "ground_state": {"method": "r²SCAN", "program": "dft", "energy_above_hull_meV_per_atom": 66, "magnetic_order": "none"}, "notes_on_the_results": {"notes": ["The free electrons' plasma energy is 2.23 eV (2.8 perpendicular to the bc plane, 2.1 along c and 1.7 along b). The plasmon is given for light polarised in the direction in which the crystal conducts best. That polarisation's ε₁ first rises through zero at 0.93 eV, but with an ε₂ of 34 that is too damped to count as a plasmon. The lowest zero that is sharp, or has little loss, is the plasmon at 12.81 eV.", "For light polarised in the direction in which the crystal conducts best, the ε₂ of the transitions between bands is already over 1 at 0.3 eV, the lowest energy that is looked at, so no onset is given. A clear window, in which it stays under 1 just above the plasmon, is looked for only where the plasmon lies under 5 eV.", "At 633 nm, by axis, ε is −6.2 + 20i at 54° from a, 7.6 + 18i at 17° from c and 9.7 + 23i along b. Depending on the polarisation, the reflectance runs from 48 to 60%, a contrast of 13 points by the unrounded values.", "The absorption of a small sphere of it in water has no strong, clear peak between 0.5 and 5 eV, but rises to 68 μm² per μm³ by 5 eV. The sphere's plasmon needs ε₁ near −3.5 and a small ε₂.", "From 1.24 eV to 2.82 eV, ε₁ is negative for one polarisation and positive for another, and that is the widest of several such stretches. But to count as hyperbolic it has to be larger in size than ε₂ in both, and no such range is 0.05 eV wide. Within that stretch it comes nearest at 2.04 eV, where ε is −6.0 + 18i at 56° from a and 7.6 + 18i at 20° from c.", "The remaining notes are on the crystal's structure and ground state.", "Another structure of this formula, one from Alexandria in space group I4/mmm, lies 42 meV per atom below the crystal."]}, "run_times": {"this_property": ["r²SCAN single point with independent-particle optics (6 atoms, 400 k-points, 200-point k-mesh for the optics, 92 bands, k·p interpolation between the k-points): 45 s on 4 vCPUs (AMD EPYC)."]}}